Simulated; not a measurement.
{"formula": "Cs2UOBr5", "space_group": "I4mm", "property": "altermagnetism and spin splitting", "method": {"name": "r²SCAN+U (U = 1 eV on uranium)", "program": "dft", "known_error": "Its classing of a given order agreed with a second analysis for all 137 antiferromagnets in our tests, so it is as sure as the calculated order and structure."}, "notes": ["These values belong to the calculated collinear order, which may well not be the real one, and another order would have others.", "In the calculated order, spins are opposed in half of the U–U pairs at 7.75 Å and in all at 7.98 Å. The real crystal's pattern can be another.", "The values leave out spin–orbit coupling.", "The remaining notes are on the crystal's structure and ground state.", "The moments on uranium are the spins alone, without the orbital moment, which opposes the spin and is usually as large or larger. The real moments on uranium, and their order, may be quite different, or they may vanish.", "In our tests on UO₂, CeO₂ and CeF₃, the gap in r²SCAN+U was about 1 to 3 eV too narrow (against the measured gaps in Chen and Kaltsoyannis, J. Phys. Chem. C 126, 11426, 2022; Lukens et al., Chemical Science, 2023; and Itoh et al., Journal of Luminescence, 2009).", "With spin–orbit coupling a gap in r²SCAN+U is usually too narrow, so it needn't be nearer the real one than the gap without.", "r²SCAN+U can choose the wrong magnetic order, or give one to a crystal that really has none."], "caution": "The crystal's structure or ground state is in some doubt; see the notes after the results.", "structure": {"cell": {"a": 7.978, "c": 10.63}, "sites": [["Cs", "4b", 0, 0.5, 0], ["U", "2a", 0, 0, 0.24], ["O", "2a", 0, 0, 0.0704], ["Br", "2a", 0, 0, 0.498], ["Br", "8c", 0.249, 0.249, 0.2497]], "relaxed_in": "r²SCAN+U (U = 1 eV on uranium)", "starting_structure": "a calculated one from the Alexandria database"}, "values": {"is_altermagnet": false, "largest_spin_moment_within_a_sphere_μB": 0.8}, "ground_state": {"method": "r²SCAN+U", "program": "dft", "energy_above_hull_meV_per_atom": 27, "magnetic_order": "antiferromagnetic", "kind_of_order_is_decided_in_this_method": false}, "notes_on_the_results": {"notes": ["It isn't an altermagnet, since a translation takes one spin's atoms to the other's, which makes the two spins' bands the same at every k-point. None of the orders that were searched is one.", "The remaining notes are on the crystal's structure and ground state.", "The magnetic order is undecided, since the lowest states are too close to rank with confidence. The spins lie 7.8 Å or more apart and hardly couple, so they would be paramagnetic at all but the lowest temperatures.", "The gap depends on the order: in r²SCAN+U and on the same k-points, another state, with a net moment of 1.0 μB per formula unit, has a gap that is 0.06 eV narrower."]}}